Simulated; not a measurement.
{"formula": "C30H34", "space_group": "P-1", "property": "relaxed structure and formation energy", "method": {"name": "r²SCAN+rVV10", "program": "dft", "known_error": "On molecular and organic crystals with hydrogen in our tests, none with a Hubbard U, it put 14 formation energies 0.1 eV per atom below their measured enthalpies, and made volumes 5% too small, on average. Its competing phases and elements may have used any of our builds. Put on one zero, their energies agreed within 0.13 meV per atom in nine of ten, but about one magnetic run in fifty ended in another state."}, "notes": ["The hull is built from a list of measured and predicted phases of these elements, in the same method. Most of those were relaxed by a learned potential and then loosely by DFT, which in a few left the potential's cell as it was.", "The formation energy leaves out zero-point energy, which matters with so much hydrogen.", "The cohesive energy is relative to free atoms, and not to free molecules.", "An organic compound can lie far above the hull and still keep, since its bonds change only over high barriers.", "The groups are judged by their atoms' distances, and leave out bonds to metals.", "A label such as C1 counts that element's sites, in the structure's order.", "The formation energy is relative to graphite and H₂ molecules.", "Our list of phases has no other structure of this formula, so none was compared."], "caution": "Some of these results are doubtful; see the notes after them.", "values": {"formation_energy_eV_per_atom": -0.067, "energy_above_hull_meV_per_atom": 104, "cohesive_energy_eV_per_atom": 4.92, "band_gap_eV": 0.92, "gap_is_direct": true, "least_direct_gap_eV": 0.92, "density_g_per_cm3": 1.21, "volume_Å3_per_atom": 8.45, "magnetic_order": "none", "covalent_groups_of_non_metals_per_formula_unit": {"C30H34": 1}, "dimensions_of_bonding": 0, "is_polar": false, "nearest_neighbours_Å": {"C–H": 1.08, "C–C": 1.37}, "neighbours": {"C1, C2, C7 and C8": "2 H at 1.09 to 1.10 Å (106° apart) and 2 C at 1.49 to 1.54 Å (C–C–C 111 to 114°)", "C3 and C5": "3 H at 1.09 Å and 1 C at 1.52 Å", "C4, C6 and C11": "3 C at 1.37 to 1.49 Å", "C9, C12 and C14": "3 C at 1.37 to 1.46 Å", "C10, C13 and C15": "1 H at 1.08 to 1.09 Å and 2 C at 1.37 to 1.43 Å (C–C–C 119 to 122°)", "H1, H2, H3, H4, H5, H6, H7, H8, H9, H10, H11, H12, H13, H14, H15, H16 and H17": "1 C at 1.08 to 1.10 Å"}, "lowest_mixture_of_other_formulas": [{"formula": "CH4", "space_group": "I-43m", "share_of_atoms": 0.664, "formation_energy_eV_per_atom": -0.258, "structure_is_from": "the Materials Project"}, {"formula": "C", "share_of_atoms": 0.336}], "energy_above_that_mixture_meV_per_atom": 104}, "measured": ["Measured at an unlisted temperature: a = 4.893 Å, b = 10.302 Å, c = 11.964 Å, α = 85.25°, β = 80.13° and γ = 86.96° (Chem.Commun., 2013; COD 7109190). The relaxed volume is 8.6% smaller. In the measured cell, the relaxed fractional coordinates put every atom but H within 0.23 Å of its measured place, and every H within 0.39 Å. A measured place of H is often rough, above all where it was found with X-rays, which hardly see H and put it too near the atom that it is bonded to.", "Measured: volume 9.24 Å³/atom (296 K, diffraction).", "Measured: volume 9.25 Å³/atom (293 K, diffraction)."], "structure": {"cell": {"a": 4.638, "b": 10.174, "c": 11.679, "alpha": 84.05, "beta": 80.97, "gamma": 86.05}, "sites": [["C", "2i", 0.0194, 0.2803, 0.2042], ["C", "2i", 0.0326, 0.0305, 0.733], ["C", "2i", 0.0757, 0.5396, 0.6553], ["C", "2i", 0.1243, 0.8132, 0.8561], ["C", "2i", 0.1233, 0.1638, 0.5376], ["C", "2i", 0.1545, 0.9467, 0.8282], ["C", "2i", 0.1965, 0.6561, 0.7008], ["C", "2i", 0.2603, 0.0712, 0.6275], ["C", "2i", 0.278, 0.7712, 0.9551], ["C", "2i", 0.3142, 0.6532, 0.0208], ["C", "2i", 0.3289, 0.9942, 0.9084], ["C", "2i", 0.4032, 0.8845, 0.9839], ["C", "2i", 0.3899, 0.243, 0.8606], ["C", "2i", 0.43, 0.1176, 0.9246], ["C", "2i", 0.4835, 0.6479, 0.1129], ["H", "2i", 0.0182, 0.462, 0.7257], ["H", "2i", 0.0534, 0.8831, 0.492], ["H", "2i", 0.0781, 0.8797, 0.233], ["H", "2i", 0.0291, 0.2545, 0.5747], ["H", "2i", 0.1217, 0.4302, 0.3832], ["H", "2i", 0.1365, 0.0219, 0.2966], ["H", "2i", 0.1117, 0.3589, 0.1402], ["H", "2i", 0.204, 0.2306, 0.2423], ["H", "2i", 0.2349, 0.4962, 0.5884], ["H", "2i", 0.218, 0.564, 1.0042], ["H", "2i", 0.2583, 0.7322, 0.6293], ["H", "2i", 0.2819, 0.1923, 0.461], ["H", "2i", 0.2598, 0.2531, 0.7906], ["H", "2i", 0.3596, 0.9819, 0.5891], ["H", "2i", 0.3979, 0.6242, 0.736], ["H", "2i", 0.4387, 0.1185, 0.6556], ["H", "2i", 0.5144, 0.5539, 0.1636]], "relaxed_in": "r²SCAN+rVV10", "before_relaxation": {"source": "a measured one from the Crystallography Open Database", "space_group": "P-1", "cell": {"a": 4.893, "b": 10.302, "c": 11.964, "alpha": 85.25, "beta": 80.13, "gamma": 86.96}, "sites": [["C", "2i", 0.0121, 0.2725, 0.2011], ["C", "2i", 0.052, 0.0332, 0.7432], ["C", "2i", 0.0642, 0.5541, 0.6573], ["C", "2i", 0.1302, 0.8187, 0.8587], ["C", "2i", 0.1455, 0.1625, 0.5529], ["C", "2i", 0.166, 0.9498, 0.8334], ["C", "2i", 0.1887, 0.6603, 0.7074], ["C", "2i", 0.2645, 0.0664, 0.6368], ["C", "2i", 0.275, 0.7764, 0.954], ["C", "2i", 0.3038, 0.6601, 0.0157], ["C", "2i", 0.3366, 0.9955, 0.9118], ["C", "2i", 0.401, 0.8867, 0.9833], ["C", "2i", 0.4109, 0.241, 0.8684], ["C", "2i", 0.4409, 0.1159, 0.9285], ["C", "2i", 0.4638, 0.654, 0.1042], ["H", "2i", 0.0009, 0.4881, 0.7161], ["H", "2i", 0.0098, 0.8745, 0.4704], ["H", "2i", 0.025, 0.8863, 0.2255], ["H", "2i", 0.0855, 0.2416, 0.5885], ["H", "2i", 0.0897, 0.4106, 0.3771], ["H", "2i", 0.0986, 0.0111, 0.2786], ["H", "2i", 0.1009, 0.3381, 0.1458], ["H", "2i", 0.1556, 0.2243, 0.2358], ["H", "2i", 0.2016, 0.5164, 0.6006], ["H", "2i", 0.2199, 0.5865, 0.9999], ["H", "2i", 0.2564, 0.7252, 0.6469], ["H", "2i", 0.2854, 0.1811, 0.4877], ["H", "2i", 0.3052, 0.2503, 0.8104], ["H", "2i", 0.3273, 0.9871, 0.6002], ["H", "2i", 0.3469, 0.624, 0.74], ["H", "2i", 0.4241, 0.1032, 0.6587], ["H", "2i", 0.4842, 0.5745, 0.1454]]}}, "notes_on_the_results": {"notes": ["DFT reaches this structure both by itself and after a learned potential has taken the relaxation's first steps. No distortion of lower symmetry was looked for, except any that an order of spins or orbitals brings, so the crystal may be unstable against one.", "Its volume ends 9% smaller than in the measured structure from which it began. The calculation leaves out thermal and zero-point expansion.", "The strongest bonds, judged by their lengths, form separate C₃₀H₃₄ groups, and the shortest contact between those is H–H at 2.10 Å. Between atoms other than H it is C–C at 3.42 Å.", "No moments survive from a start with parallel spins.", "The band gap is direct, at the zone-boundary point k = (0.5, 0.5, 0.5). Here k is in the reciprocal axes of the conventional cell.", "In our tests on crystals of molecules, so narrow a gap in r²SCAN+rVV10 was typically 25 to 40% narrower than HSE06's, which may itself be too narrow."]}, "run_times": {"relaxation_and_ground_state": ["The learned potential PET-MAD, first guess at the structure, which DFT may not use (64 atoms): 52 s on 4 vCPUs (AMD EPYC).", "r²SCAN+rVV10 single point, 2 runs (64 atoms, 20 k-points, spin-polarised): 13 s each on 16 vCPUs (AMD EPYC).", "r²SCAN+rVV10 relaxation, 5 runs (64 atoms): from 13 s (20 k-points, 2 steps) to 26 s (84 k-points, 2 steps) on 16 vCPUs (AMD EPYC), summing to 1.7 min.", "r²SCAN+rVV10 single point with band energies, 2 runs (64 atoms, 48 k-points): 17 s (bands at 44 k-points) and 39 s (bands at 154 k-points) on 16 vCPUs.", "Together these used 53 vCPU-minutes."]}}